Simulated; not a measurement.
{"formula": "BaSrIrCu", "space_group": "R3m", "property": "orbital make-up of the electronic states", "method": {"name": "r²SCAN+rVV10, with Löwdin's projections of the states", "program": "our DFT code", "known_error": "In our tests on 61 crystals, our DFT code and VASP agreed within 0.05 eV on a centre and 1 point on a share nine times in ten, but another choice of orbitals often changes a share by 10 to 60% of itself, and typically moves a centre by 0.1 eV, or by 0.3 for an early metal's d and 0.7 for a metal's p."}, "notes": ["Our DFT code projects the states on free atoms' orbitals, made orthogonal by Löwdin's method, and our own script averages over energy, so counts and shares are approximate.", "A shell's centre is the mean energy of the middle 80% of its filled states, over all its element's atoms, and its marks are the means around their 10% and 90% points. Its count includes its share of the bonds, so a formally empty shell has one too.", "Energies are from the Fermi level, and states are counted down to −12 eV, or −17 for Ba 5p. A shell may have gaps between its marks, so its centre is a mean and needn't be a level. Weight in a distant band can pull a mark far out, and the centre too.", "Densities of states are of both spins, and are converged to about 5%, except beside narrow peaks and in dips. Those at the Fermi level are averaged over about 0.1 eV, so beside a steep edge they take in its tail.", "The rest of the states lies in shells that aren't named, such as most elements' outer s, or in no orbital, as between the atoms. Most metals' empty p shells aren't projected on, so their neighbours' counts and shares take in part of that weight.", "The empty d shells of Ba and Sr are projected on for the shares, and not for the counts.", "The d shells of Ba and Sr are wide enough to take in part of the neighbours' states, so their weight at the Fermi level can be too high.", "These states are calculated without spin–orbit coupling, which would split Ba 5p and Ir 5d."], "values": {"filled_shells": {"Ba 5p": {"electrons_per_atom": 6.0, "centre_eV": -13.69, "lower_mark_eV": -14.0, "upper_mark_eV": -13.5}, "Ir 5d": {"electrons_per_atom": 8.7, "centre_eV": -1.91, "lower_mark_eV": -3.6, "upper_mark_eV": -0.7}, "Cu 3d": {"electrons_per_atom": 9.7, "centre_eV": -2.98, "lower_mark_eV": -3.7, "upper_mark_eV": -1.4}}, "states_at_the_fermi_level_per_eV_per_atom": 0.39, "mean_states_per_eV_per_atom_in_ranges_from_the_fermi_level": {"−1.5 to 0 eV": 0.98, "−0.3 to 0 eV": 0.91, "0 to 0.3 eV": 0.15, "0 to 1.5 eV": 0.7}, "shares_at_the_fermi_level_percent": {"Ir 5d": 30, "Ba 5d": 18, "Cu 3d": 16, "Sr 4d": 14, "the rest": 23}, "states_at_the_fermi_level_per_eV_per_atom_of_its_element": {"Ba 5d": 0.27, "Sr 4d": 0.22, "Ir 5d": 0.46, "Cu 3d": 0.24}}, "structure": {"cell": {"a": 4.301, "c": 24.176}, "sites": [["Ba", "3a", 0, 0, 0], ["Sr", "3a", 0, 0, 0.1642], ["Ir", "3a", 0, 0, 0.7509], ["Cu", "3a", 0, 0, 0.4196]], "relaxed_in": "r²SCAN+rVV10", "starting_structure": "a calculated one from the Alexandria database"}, "ground_state": {"method": "r²SCAN+rVV10", "program": "our DFT code", "energy_above_hull_meV_per_atom": 27, "magnetic_order": "none"}, "notes_on_the_results": {"notes": ["Within 1.5 eV of the Fermi level the density of states, per eV and atom and averaged over about 0.1 eV, is highest (1.89) at −1.00 eV. It stays above half of that from −1.23 to −0.83 eV. Within 1.5 eV of the Fermi level it is lowest (0.12) at +0.20 eV."]}, "run_times": {"this_property": ["Our DFT code, r²SCAN+rVV10 single point with density of states, 2 runs (4 atoms, 10×10×10 k-mesh, 18×18×18 k-mesh for the density of states): 30 to 34 s each on 16 vCPUs (AMD EPYC).", "Of these, the runs added for the analysis of the shells (methods run: r²SCAN+rVV10) used 9.1 vCPU-minutes.", "Of these, the runs added for the analysis of the Fermi level (methods run: r²SCAN+rVV10) used 8.0 vCPU-minutes.", "A calculation may also rest on runs that weren't added for it."]}}